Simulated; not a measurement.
{"formula": "RaHf(BO3)2", "space_group": "R-3c", "property": "relaxed structure and formation energy", "method": {"name": "r²SCAN", "program": "dft", "known_error": "On oxides and halides in our tests, it missed measured formation enthalpies by 0.07 eV per atom and volumes by 1% on average."}, "notes": ["A learned potential took the relaxation's first steps, and DFT finished it. No distortion of lower symmetry was looked for, except any that an order of spins or orbitals brings, so the crystal may be unstable against one.", "The values with spin–orbit coupling rest on a further run, with no atom moved. All the others leave it out.", "The hull is built from a list of measured and predicted phases of these elements, in the same method. Most of those were relaxed by a learned potential and then loosely by DFT, which in a few left the potential's cell as it was.", "In our tests the cohesive energies of 22 transition metals missed by 0.4 eV per atom on average, and a compound carries its elements' errors in proportion.", "The formation energy is relative to bcc Ra, hcp Hf, α-rhombohedral B and O₂ molecules.", "Our list of phases has no other structure of this formula, so none was compared.", "Nearly all the compounds of Ra from which the hull is built are copies of like elements' compounds, so a missing competing phase is likelier than usual.", "Radium has no stable isotope, so this crystal is radioactive.", "The gap in r²SCAN is typically 20 to 30% too narrow, by our tests."], "structure": {"cell": {"a": 5.221, "c": 33.993}, "sites": [["Ra", "6a", 0, 0, 0.25], ["Hf", "6b", 0, 0, 0], ["B", "12c", 0, 0, 0.1313], ["O", "36f", 0.032, 0.4888, 0.297]], "relaxed_in": "r²SCAN", "before_relaxation": {"source": "a guess, made by putting other elements into another crystal's structure, with its cell estimated from like compounds, by learned potentials and a fit to DFT's volumes", "space_group": "R-3c", "cell": {"a": 5.232, "c": 34.558}, "sites": [["Ra", "6a", 0, 0, 0.25], ["Hf", "6b", 0, 0, 0], ["B", "12c", 0, 0, 0.1318], ["O", "36f", 0.0333, 0.4781, 0.2979]]}}, "values": {"formation_energy_eV_per_atom": -3.188, "energy_above_hull_meV_per_atom": 0, "cohesive_energy_eV_per_atom": 6.91, "band_gap_eV": 5.01, "gap_is_direct": true, "least_direct_gap_eV": 5.01, "density_g_per_cm3": 6.48, "volume_Å3_per_atom": 13.37, "magnetic_order": "none", "formation_energy_with_spin_orbit_eV_per_atom": -3.185, "band_gap_with_spin_orbit_eV": 5.0, "least_direct_gap_with_spin_orbit_eV": 5.0, "dimensions_of_bonding": 3, "is_polar": false, "nearest_neighbours_Å": {"B–O": 1.37, "Hf–O": 2.07, "Ra–O": 2.94}, "neighbours": {"Ra": "12 O (6 at 2.94 and 6 at 3.19 Å)", "Hf": "6 O at 2.07 Å [HfO₆ octahedron]", "B": "3 O at 1.37 Å", "O": "1 B at 1.37 Å, 1 Hf at 2.07 Å (B–O–Hf 141°) and 2 Ra at 2.94 and 3.19 Å"}, "shortest_distances_of_other_pairs_Å": {"Ra–B": 3.43}, "lowest_mixture_of_other_formulas": [{"formula": "RaB2O4", "space_group": "R-3c", "share_of_atoms": 0.7, "formation_energy_eV_per_atom": -2.853, "structure_is_by_analogy": true}, {"formula": "HfO2", "space_group": "P2_1/c", "share_of_atoms": 0.3, "formation_energy_eV_per_atom": -3.802, "structure_is_from": "the Materials Project"}], "energy_above_that_mixture_meV_per_atom": -50}, "notes_on_the_results": {"notes": ["Through its 12 O, Ra shares edges with 6 Ra, 6 Hf and 6 B. Through its 6 O, Hf shares edges with 6 Ra, and corners with 6 B. Through its 3 O, B shares edges with 3 Ra, and corners with 3 Hf.", "The relaxed crystal is itself among the listed phases, one built by analogy with a form of BaHfB₂O₆.", "No moments survive from a start with parallel spins.", "The band gap is direct, at Γ."]}, "run_times": {"relaxation_and_ground_state": ["The learned potential PET-MAD, first guess at the structure, which DFT may not use (20 atoms): 19 s on 4 vCPUs (AMD EPYC).", "r²SCAN single point, 2 runs (20 atoms): 12 s (32 k-points) and 67 s (49 k-points, spin-polarised) on 4 vCPUs (Intel Xeon).", "r²SCAN relaxation, 2 runs (20 atoms, 49 k-points): 73 s (6 steps) and 2.7 min (8 steps) on 4 vCPUs (Intel Xeon).", "r²SCAN relaxation (20 atoms, 196 k-points, 2 steps): 15 s on 16 vCPUs (AMD EPYC).", "r²SCAN single point with band energies (20 atoms, 49 k-points, bands at 46 k-points): 11 s on 16 vCPUs (Intel Xeon).", "r²SCAN single point with band energies, 2 runs (20 atoms, 49 k-points): 16 s (bands at 6 k-points) and 28 s (bands at 7 k-points) on 4 vCPUs (Intel Xeon).", "r²SCAN+SOC single point with band energies (20 atoms, 32 k-points, bands at 7 k-points): 42 s on 16 vCPUs (Intel Xeon).", "Together these used 43 vCPU-minutes."]}}